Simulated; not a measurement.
{"material": "amorphous Sc₂Ti₂O₇ on 4H-SiC", "family": "amorphous insulators on GaN and silicon carbide", "design": {"channel": "4H-SiC", "host": "Ti", "guest": "Sc", "share": 0.5, "nitrogen": 0}, "what": "one cell of amorphous Sc₂Ti₂O₇", "formula": "Sc20Ti20O70", "method": "Quenched from the melt with the learned potential PET-MAD, which also gave the vibrations, and relaxed with its cell in r²SCAN (our DFT code). The gap with vibrations is from one snapshot, so its difference from the gap at rest is noisy. A gap is at Γ. It passes over one filled level for every 20 anions, and up to as many empty ones that are spread over fewer than ten atoms. The optical permittivity is from r²SCAN in VASP.", "check_against_measurements": {"summary": "Barriers for holes were compared with 18 photoemission values from three groups, mostly of simple oxides on GaN. A change of insulator within one group's values was 0.63 eV off, against 1.03 eV for predicting no change, but among the metal oxides alone it was hardly better than predicting no change. Barriers for electrons failed the same check (1.6 eV off, no better than no change), and oxynitrides, the interface's own dipole and the other properties are unchecked.", "properties": {"barrier for holes": {"bar": "missed, with an error in a change of 0.63 eV, where 0.5 was allowed and predicting no change gives 1.03", "least_change_taken_as_resolved": "0.65 eV"}}, "failed": {"barrier for electrons": "an error in a change of 1.63 eV, against a bar of 0.50 and 1.60 for predicting no change"}}, "known_limit": "Against 12 measured cases on GaN and SiC, ten of this method's conduction edges were within about 0.8 eV, as often high as low. MgO's was about 3 eV too low, and that of an oxide of Al and Ti 1.5 eV too high. So a change in the barrier for electrons between insulators was no better than predicting none.", "caveats": ["By our own rule, a cell is partly crystallised if its cations' strongest Bragg peak is over half a perfect crystal's. Glassy ones have 0.15 to 0.4 of it, and some lie between.", "The hybrid's gaps of these glasses can miss those of real films by about 2 eV either way. Silica's is 9.9 eV against a measured 8.9 (Afanas'ev and Stesmans, 2000), and MgO's barriers on GaN are 2.3 eV for holes and 0.1 for electrons, against a measured 1.2 and 2.8 (Supardan and colleagues, 2019)."], "quench_ps": 14.7, "partly_crystallised": false, "density_g_cm3": 3.711, "optical_permittivity_zz": 4.599, "gap_ev": {"r2scan": 3.577, "hse06": 4.761, "dielectric_dependent_pbe0": 5.212, "dielectric_dependent_pbe0_with_vibrations": 4.944}, "cations": {"Sc": {"anions_around": 6.2, "median_bond_angstrom": 2.133}, "Ti": {"anions_around": 5.5, "median_bond_angstrom": 1.93}}, "largest_force_left_ev_angstrom": 0.049, "structure_from_learned_potential": {"lattice_angstrom": [[11.155, 0.0, 0.0], [0.0, 11.155, 0.0], [0.0, 0.0, 11.155]], "sites_fractional": [["O", 0.5422, 0.6871, 0.0464], ["Sc", 0.2266, 0.2521, 0.9998], ["O", 0.8471, 0.3669, 0.4741], ["O", 0.23, 0.6227, 0.302], ["Sc", 0.7094, 0.053, 0.0345], ["O", 0.2065, 0.8887, 0.7064], ["Sc", 0.8684, 0.6176, 0.2146], ["O", 0.4941, 0.6992, 0.4024], ["O", 0.9958, 0.7623, 0.8372], ["Ti", 0.3376, 0.2839, 0.7383], ["O", 0.8786, 0.9424, 0.266], ["Ti", 0.6616, 0.6246, 0.3882], ["O", 0.9284, 0.9125, 0.5224], ["Ti", 0.4092, 0.9975, 0.2756], ["O", 0.6986, 0.8079, 0.4486], ["O", 0.4901, 0.7548, 0.6784], ["O", 0.7035, 0.538, 0.861], ["Ti", 0.3376, 0.7325, 0.3706], ["Sc", 0.2914, 0.0046, 0.566], ["O", 0.7609, 0.2463, 0.784], ["O", 0.1177, 0.272, 0.4122], ["Sc", 0.697, 0.9118, 0.284], ["Sc", 0.6871, 0.353, 0.9141], ["O", 0.4088, 0.9013, 0.9037], ["Ti", 0.6805, 0.7643, 0.0559], ["O", 0.7832, 0.6089, 0.5043], ["O", 0.5065, 0.2976, 0.7366], ["O", 0.2912, 0.3956, 0.8793], ["Sc", 0.9634, 0.3072, 0.0795], ["Ti", 0.9777, 0.3635, 0.3765], ["O", 0.1748, 0.3444, 0.6919], ["O", 0.0604, 0.0375, 0.8713], ["Ti", 0.876, 0.1225, 0.2581], ["O", 0.8722, 0.2957, 0.2479], ["O", 0.8862, 0.1379, 0.0131], ["Ti", 0.0081, 0.8407, 0.2521], ["O", 0.0134, 0.8895, 0.0782], ["Ti", 0.5878, 0.6315, 0.7956], ["O", 0.3049, 0.1599, 0.8437], ["Ti", 0.513, 0.8956, 0.7831], ["O", 0.0015, 0.6908, 0.5909], ["Sc", 0.8949, 0.4967, 0.5955], ["Ti", 0.5092, 0.2548, 0.1174], ["O", 0.2101, 0.8035, 0.9688], ["O", 0.5759, 0.4867, 0.4361], ["O", 0.4466, 0.101, 0.1581], ["O", 0.0635, 0.568, 0.9743], ["Ti", 0.7806, 0.9023, 0.8057], ["Ti", 0.402, 0.4754, 0.9836], ["O", 0.5745, 0.3013, 0.249], ["O", 0.6209, 0.2028, 0.9999], ["O", 0.0479, 0.694, 0.1581], ["O", 0.616, 0.2818, 0.5321], ["Sc", 0.9336, 0.1792, 0.8182], ["O", 0.4395, 0.5811, 0.8416], ["O", 0.3027, 0.1868, 0.6061], ["O", 0.0432, 0.4696, 0.5036], ["O", 0.0058, 0.4973, 0.2781], ["O", 0.3555, 0.875, 0.4579], ["O", 0.9486, 0.4853, 0.7636], ["O", 0.3644, 0.8362, 0.2191], ["O", 0.1297, 0.9051, 0.3223], ["O", 0.5493, 0.4199, 0.0136], ["Sc", 0.1273, 0.0882, 0.35], ["O", 0.5458, 0.9734, 0.364], ["O", 0.7223, 0.0928, 0.2136], ["Sc", 0.5302, 0.8594, 0.5108], ["Ti", 0.1025, 0.755, 0.7104], ["Sc", 0.1162, 0.4544, 0.8247], ["O", 0.9819, 0.207, 0.6434], ["O", 0.9452, 0.7224, 0.3582], ["O", 0.3163, 0.5881, 0.0692], ["O", 0.1897, 0.6235, 0.7523], ["O", 0.3042, 0.0808, 0.3669], ["O", 0.7407, 0.5166, 0.2901], ["Sc", 0.8753, 0.5571, 0.9131], ["Ti", 0.0364, 0.0426, 0.0312], ["Sc", 0.2399, 0.9872, 0.876], ["Ti", 0.5326, 0.4153, 0.5885], ["O", 0.6227, 0.9087, 0.1125], ["O", 0.2017, 0.0716, 0.0415], ["O", 0.0316, 0.1277, 0.1892], ["O", 0.4727, 0.9869, 0.6445], ["O", 0.1253, 0.0667, 0.5336], ["O", 0.8311, 0.6739, 0.043], ["O", 0.8388, 0.4062, 0.0018], ["O", 0.8763, 0.0175, 0.741], ["O", 0.7392, 0.0739, 0.557], ["Sc", 0.6873, 0.3539, 0.3711], ["Sc", 0.3792, 0.7646, 0.0516], ["Sc", 0.3475, 0.6188, 0.6615], ["Ti", 0.8475, 0.7732, 0.5344], ["O", 0.604, 0.5409, 0.6585], ["O", 0.7874, 0.7845, 0.6841], ["O", 0.6431, 0.0071, 0.8059], ["O", 0.3744, 0.4486, 0.613], ["O", 0.2508, 0.6799, 0.5186], ["O", 0.9301, 0.1313, 0.4086], ["Sc", 0.6379, 0.1653, 0.6772], ["Sc", 0.1537, 0.535, 0.1537], ["O", 0.633, 0.7858, 0.8574], ["O", 0.7135, 0.732, 0.2319], ["Sc", 0.0943, 0.6216, 0.4305], ["Ti", 0.8956, 0.0651, 0.568], ["Ti", 0.1345, 0.2333, 0.5747], ["Ti", 0.0645, 0.7452, 0.9923], ["O", 0.0567, 0.2883, 0.9126], ["O", 0.7982, 0.9017, 0.9651], ["O", 0.1286, 0.3613, 0.1203], ["O", 0.3624, 0.3318, 0.0858]]}, "structure_after_r2scan": {"lattice_angstrom": [[10.952, -0.423, -0.1], [-0.423, 10.841, 0.287], [-0.1, 0.287, 11.243]], "sites_fractional": [["O", 0.5391, 0.6535, 0.0479], ["Sc", 0.2393, 0.2653, 0.0321], ["O", 0.8163, 0.3404, 0.4711], ["O", 0.223, 0.6291, 0.3147], ["Sc", 0.7016, 0.0433, 0.0043], ["O", 0.2167, 0.9, 0.7147], ["Sc", 0.8579, 0.6019, 0.2194], ["O", 0.4918, 0.7036, 0.4087], ["O", 0.9971, 0.7521, 0.843], ["Ti", 0.337, 0.2889, 0.7663], ["O", 0.872, 0.9463, 0.2919], ["Ti", 0.6384, 0.6083, 0.4427], ["O", 0.9206, 0.9154, 0.5334], ["Ti", 0.4085, 0.0101, 0.28], ["O", 0.7039, 0.7874, 0.4453], ["O", 0.4996, 0.7732, 0.6656], ["O", 0.7258, 0.5282, 0.7951], ["Ti", 0.3378, 0.7423, 0.3818], ["Sc", 0.2972, 0.0136, 0.5697], ["O", 0.7721, 0.2696, 0.7366], ["O", 0.1291, 0.2889, 0.4167], ["Sc", 0.6892, 0.9, 0.2596], ["Sc", 0.6801, 0.3464, 0.8764], ["O", 0.4111, 0.8982, 0.9036], ["Ti", 0.689, 0.7469, 0.041], ["O", 0.7835, 0.5839, 0.5431], ["O", 0.517, 0.3106, 0.7376], ["O", 0.3091, 0.4072, 0.893], ["Sc", 0.9621, 0.3141, 0.0749], ["Ti", 0.9657, 0.3504, 0.3937], ["O", 0.166, 0.3156, 0.7291], ["O", 0.0691, 0.0438, 0.8669], ["Ti", 0.8669, 0.1279, 0.2555], ["O", 0.8669, 0.3013, 0.2398], ["O", 0.8805, 0.1381, 0.9796], ["Ti", 0.9929, 0.8454, 0.2593], ["O", 0.9976, 0.8939, 0.0837], ["Ti", 0.6159, 0.6415, 0.7539], ["O", 0.3296, 0.1666, 0.8782], ["Ti", 0.5132, 0.8966, 0.7832], ["O", 0.0167, 0.7046, 0.597], ["Sc", 0.8619, 0.4277, 0.6255], ["Ti", 0.5238, 0.2597, 0.0965], ["O", 0.2072, 0.8168, 0.9931], ["O", 0.5279, 0.4618, 0.4221], ["O", 0.4366, 0.1061, 0.1466], ["O", 0.0617, 0.5645, 0.9876], ["Ti", 0.7853, 0.8947, 0.7994], ["Ti", 0.4348, 0.5052, 0.9929], ["O", 0.6102, 0.2841, 0.2231], ["O", 0.6121, 0.1926, 0.9715], ["O", 0.0327, 0.693, 0.1681], ["O", 0.5743, 0.2615, 0.5224], ["Sc", 0.9553, 0.1997, 0.8063], ["O", 0.4733, 0.581, 0.8251], ["O", 0.3106, 0.1932, 0.6256], ["O", 0.0196, 0.4524, 0.5245], ["O", 0.0003, 0.4946, 0.2982], ["O", 0.3708, 0.8953, 0.4601], ["O", 0.9701, 0.462, 0.768], ["O", 0.366, 0.8458, 0.2275], ["O", 0.1222, 0.9196, 0.3205], ["O", 0.5719, 0.4182, 0.9942], ["Sc", 0.1309, 0.1077, 0.3492], ["O", 0.5613, 0.9856, 0.3486], ["O", 0.7276, 0.0735, 0.1776], ["Sc", 0.5561, 0.8931, 0.5099], ["Ti", 0.1139, 0.7562, 0.7218], ["Sc", 0.135, 0.4598, 0.8435], ["O", 0.9794, 0.2136, 0.6245], ["O", 0.939, 0.7151, 0.3745], ["O", 0.3171, 0.601, 0.0686], ["O", 0.2092, 0.629, 0.7632], ["O", 0.31, 0.1025, 0.3639], ["O", 0.7186, 0.5349, 0.3245], ["Sc", 0.8868, 0.555, 0.8946], ["Ti", 0.0273, 0.0523, 0.0221], ["Sc", 0.2445, 0.9939, 0.8973], ["Ti", 0.4943, 0.3981, 0.5771], ["O", 0.599, 0.8848, 0.0885], ["O", 0.1939, 0.0766, 0.0552], ["O", 0.0145, 0.1374, 0.1791], ["O", 0.4804, 0.0087, 0.6504], ["O", 0.1311, 0.0761, 0.5307], ["O", 0.8174, 0.6389, 0.0319], ["O", 0.8362, 0.3913, 0.9728], ["O", 0.8771, 0.0274, 0.7371], ["O", 0.7138, 0.0456, 0.5554], ["Sc", 0.6597, 0.3497, 0.3722], ["Sc", 0.4021, 0.779, 0.0645], ["Sc", 0.3614, 0.6198, 0.6592], ["Ti", 0.8567, 0.7538, 0.5349], ["O", 0.5606, 0.5616, 0.6087], ["O", 0.7721, 0.7711, 0.6868], ["O", 0.6527, 0.0075, 0.8095], ["O", 0.3446, 0.4379, 0.6195], ["O", 0.2542, 0.6831, 0.5264], ["O", 0.9289, 0.1472, 0.4082], ["Sc", 0.6235, 0.1589, 0.6643], ["Sc", 0.1594, 0.5437, 0.1643], ["O", 0.6284, 0.7784, 0.8562], ["O", 0.7523, 0.7486, 0.198], ["Sc", 0.0853, 0.6113, 0.4442], ["Ti", 0.8805, 0.0652, 0.5637], ["Ti", 0.1467, 0.2412, 0.578], ["Ti", 0.056, 0.752, 0.0072], ["O", 0.0733, 0.284, 0.9367], ["O", 0.8011, 0.8872, 0.9591], ["O", 0.137, 0.3654, 0.1388], ["O", 0.3877, 0.3574, 0.1026]]}, "run_times": ["r²SCAN and HSE06 on the channel's crystal in our DFT code (8 atoms): 8 s on 16 vCPUs (Intel Xeon).", "melt, quench and vibrations of the glass with PET-MAD, 6 runs (110 atoms): 2,311 to 3,301 s each on 4 vCPUs (AMD EPYC).", "r²SCAN relaxation of the glass in our DFT code, 6 runs (110 atoms): 186 to 826 s each on 16 vCPUs (AMD EPYC, Intel Xeon).", "levels of the glass in our DFT code, once with HSE06 and twice with dielectric-dependent PBE0, 6 runs (110 atoms): 238 to 871 s each on 16 vCPUs (AMD EPYC, Intel Xeon).", "melt and quench of the insulator on the channel with PET-MAD, 10 runs (279 atoms): 849 to 1,661 s each on 16 vCPUs (AMD EPYC, Intel Xeon).", "r²SCAN relaxation of the stack in our DFT code, 10 runs (375 atoms): 186 to 400 s each on 16 vCPUs (AMD EPYC, Intel Xeon)."]}